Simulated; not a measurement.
{"formula": "Li2O2", "space_group": "P-62m", "property": "point defect", "of": {"defect": "interstitial H"}, "method": {"name": "r²SCAN supercell at one k-point, searched from several starting structures in PBEsol, corrected for its size, and set against HSE06's band edges", "program": "VASP 6.6.1, with our DFT code for the band edges and the permittivity, and pydefect 0.10.1 for the correction", "known_error": "Hydrogen's levels were 0.07 eV from measured ones on average in eight semiconductors, though in wide gaps it came out deep where a shallow state is also seen, and localised holes were up to 0.8 eV too deep; formation energies were 0.5 eV off for Schottky and Frenkel pairs, nearly all in halides, and a like calculation of neutral oxygen vacancies was 0.8 eV off."}, "notes": ["Charges from +1 to −1 were calculated, in a supercell of 96 atoms whose images lie 9.5 Å apart. There, at one mean-value k-point, away from Γ, VASP relaxed 13 defect structures with PBEsol, and then, with r²SCAN, the best at each charge that the defect held. A relaxation stops, often at its first step in the second functional, once it is predicted to gain under 4 meV more in the first or 8 meV in the second, and that gain is counted. One that runs out of steps may have up to 50 meV left. The size correction (after Kumagai and Oba) uses a static permittivity of 6.8 to 11.5 by axis.", "Only its likeliest places were calculated, so a lower one may have been missed. Only the nearest neighbours are listed, so longer bonds may be left out. HSE06 often makes so wide a gap too narrow, by a few tenths of an eV or, in the widest, by over 2 eV, so levels may lie further from one edge or both than is given, and one just inside the true gap may be missed. The edges' error also passes into the formation energies of charged states, and of those with a shallow or localised carrier.", "The remaining notes are on the crystal's structure and ground state.", "The gap in r²SCAN is typically 20 to 30% too narrow, by our tests."], "caution": "Some of these results are doubtful; see the notes after them.", "values": {"host_band_gap_eV": 4.23, "stable_charges": [0, -1], "further_charges_may_be_stable": true, "transition_levels": [{"charges": "0/-1", "above_valence_band_eV": 1.55, "below_conduction_band_eV": 2.68, "kind": "hole localised at the defect"}], "formation_energy_with_fermi_level_at_valence_band_top_eV": {"+1": 1.41, "0": 1.01, "-1": 2.56}, "formation_energy_with_fermi_level_in_mid_gap_eV": 0.45, "growth_for_these_energies": {"chemical_potentials_from_elements_at_0_K_eV": {"H": -1.9}, "in_equilibrium_with": ["solid Li₂O from the Materials Project", "solid LiOH from the Materials Project"]}, "unpaired_electrons": {"0": 1, "-1": 0}, "capture_of_a_carrier": {"charge_before": 0, "captures": "electron", "zero_phonon_line_eV": 2.68, "relaxation_energy_eV": 1.66, "mean_phonon_energy_meV": 94, "huang_rhys_factor": 17.5, "classical_barrier_to_nonradiative_capture_eV": 0.16, "emission_peak_if_radiative_eV": 1.02, "emission_width_at_300_K_eV": 0.96}}, "structure": {"cell": {"a": 5.306, "c": 3.953}, "sites": [["Li", "3f", 0.311, 0, 0], ["Li", "3g", 0.6449, 0, 0.5], ["O", "2e", 0, 0, 0.3097], ["O", "4h", "1/3", "2/3", 0.1917]], "relaxed_in": "r²SCAN", "starting_structure": "a guess, made by putting other elements into another crystal's structure, and relaxing or resizing it with learned potentials"}, "ground_state": {"method": "r²SCAN", "program": "our DFT code", "energy_above_hull_meV_per_atom": 14, "magnetic_order": "none"}, "notes_on_the_results": {"notes": ["Aligned by the mean electrostatic potential, HSE06's valence-band top lies 0.90 eV below r²SCAN's, and its conduction-band bottom 0.75 eV above r²SCAN's, whose gap is 2.58 eV with the supercell's settings. Unless it is said below, a deep level stays put while those edges move, so its depth changes by that edge's shift.", "At the level (0/−1) the hole is localised on a bonded pair of O that were 1.52 Å apart. Its energy is taken from the orbital that it empties, in the distorted cell with that orbital filled, since r²SCAN would spread it out, and moves with the valence-band top from r²SCAN to HSE06. It isn't known whether the defect can turn positive, since no starting structure put a second hole into the first one's distortion.", "At a charge of −1, it has 2 O at 1.16 Å. At a charge of 0 the defect has the localised hole. It is shared by two O that were already bonded, and hold 42% of its orbital each. Their bond shortens from 1.52 to 1.37 Å. The first O's 6 bonds to Li, of 1.96 to 2.09 Å, lengthen by between 0.08 and 0.18 Å.", "At a charge of +1 it or the atoms near it can rearrange, but the best such structure that was found misses being stable by 0.40 eV where it comes nearest: it has 1 O at 1.02 Å.", "By these energies the crystal can't form from O₂ at 1000 K and 1 bar (−1.10 eV for O), so the growth that needs the least of that gas is taken, whether or not it is the best. From H₂ gas at 1000 K and 1 bar, whatever else that would form, H⁺ costs 0.22 eV with the Fermi level at the valence-band top.", "At a charge of 0 the defect can capture an electron from the conduction-band bottom, which frees 2.68 eV. The atoms then move, by 1.4 amu^½ Å in mass-weighted distance, and give 1.66 eV to phonons, so the emission peaks at 1.02 eV. Of that relaxation, 0.57 eV is the correction for the cell's size, mostly for the ions' polarisation beyond it. The motion and its forces are only those within the cell. By the forces that set off that motion, the phonons' mean energy is 94 meV, and so the Huang–Rhys factor is 18. That makes the band 0.93 eV wide at half its height in the cold, and 0.96 eV at 300 K. The two states' parabolas cross 0.16 eV up, which is the classical barrier to capture without light. Any error in HSE06's gap passes into these energies. Stiff modes rule the phonons' mean energy, so the Huang–Rhys factor is a lower bound. The electron is taken from its band's edge, though by this method it first traps itself in this crystal, by perhaps 1.79 eV, which would lower the zero-phonon line by as much. In our tests in GaN, this method's emission peaks were 0.15 to 0.9 eV too low.", "By this method a hole also traps itself in the perfect crystal, by 0.84 eV, so no more than the rest of its depth binds it to the defect.", "Steam and hydrogen's other gaseous compounds are counted only as solids at 0 K, so in a crystal that hydrogen reduces easily the true formation energy is higher. With the Fermi level less than 1.67 eV below the conduction-band bottom its energy is below zero, so it would form until it had pushed the Fermi level back.", "The remaining notes are on the crystal's structure and ground state.", "The crystal lies 14 meV per atom above another structure of this formula, one from the Materials Project in space group P6_3/mmc."]}, "run_times": {"this_property": ["Our DFT code, r²SCAN single point (12 atoms, 150 k-points): 6 s on 4 vCPUs (AMD EPYC).", "Our DFT code, HSE06 single point (12 atoms, 150 k-points): 11 s on 16 vCPUs (AMD EPYC).", "Our DFT code, r²SCAN single point with band energies (12 atoms, 288 k-points, bands at 4 k-points): 7 s on 4 vCPUs (AMD EPYC).", "Our DFT code, r²SCAN DFPT Γ-point phonons, permittivity and Born charges with their ground state (12 atoms, 150 k-points, further k-points of its own for the field's response): 25 s on 16 vCPUs (AMD EPYC).", "pydefect, finite-size charge corrections, 25 runs: 2 to 3 s each on 4 vCPUs (Intel Xeon), summing to 51 s.", "Its runs, timed or not, include those on the perfect crystal, and any on an element, but not those behind its hull of competing phases."]}}